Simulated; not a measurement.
{"formula": "ZnBeSe2", "space_group": "Cm", "property": "surface energy and band edges", "of": {"face": "(0 1 0)", "termination": "ZnBeSe2, with ZnBeSe2 at 1.91 Å beneath it as cut"}, "method": {"name": "r²SCAN on a slab, with HSE06 for the band edges that are marked so", "program": "dft", "known_error": "In our tests on ten faces, ionisation energies were on average 0.4 eV off in HSE06 and 0.8 in r²SCAN, and up to 1.1 and 1.7 too low (MgO), and seven faces' affinities 0.3 and 0.4 eV off on average, and up to 0.9 and 1.2; the surface energy is untested."}, "notes": ["The band edges are the crystal's own, and leave out the face's states in the gap.", "The cut breaks 4.8 Be–Se (2.27 to 2.28 Å) and 4.8 Zn–Se (2.42 to 2.43 Å) bonds per nm², for the two new faces together.", "The slab is bare and stoichiometric. A learned potential (PET-OMat) chose its cut and starting positions, from which r²SCAN relaxed it, with its middle held. A reconstruction may have been missed.", "The remaining notes are on the crystal's structure and ground state.", "The gap in r²SCAN is typically 20 to 30% too narrow, by our tests."], "values": {"surface_energy_J_per_m2": 0.45, "ionisation_energy_eV": 5.94, "electron_affinity_eV": 2.93, "ionisation_energy_hse06_eV": 6.25, "electron_affinity_hse06_eV": 2.76, "gap_at_face_eV": 2.77, "empty_surface_states_below_conduction_bottom_eV": 0.23, "tensile_surface_stress_averaged_over_directions_N_per_m": 0.4, "outer_atoms_move_out_from_slab_middle_A": {"Zn": -0.4, "Be": -0.51, "Se": {"least": 0.02, "greatest": 0.24}}}, "structure": {"cell": {"a": 12.651, "b": 3.815, "c": 6.663, "beta": 99.62}, "sites": [["Zn", "2a", 0, 0, 0], ["Zn", "2a", 0.244, 0, 0.7361], ["Be", "2a", 0.4933, 0, 0.4861], ["Be", "2a", 0.7489, 0, 0.2486], ["Se", "2a", 0.1955, 0, 0.0757], ["Se", "2a", 0.4391, 0, 0.7872], ["Se", "2a", 0.6731, 0, 0.5305], ["Se", "2a", 0.9292, 0, 0.3205]], "relaxed_in": "r²SCAN", "starting_structure": "a calculated one from the Alexandria database", "slab": {"atoms": 72, "thickness_A": 17.2, "surface_cell": {"a": 6.66, "b": 12.65, "gamma": 80.4}}}, "ground_state": {"method": "r²SCAN", "program": "dft", "energy_above_hull_meV_per_atom": 19, "magnetic_order": "none"}, "run_times": {"this_property": ["The learned potential PET-OMat, first guess at the structure, which DFT may not use (8 atoms): 11 s on 4 vCPUs (AMD EPYC).", "The learned potential PET-OMat, screening and relaxations of candidate slabs, 3 runs (at most 128 atoms): from 64 s (1 face) to 3.0 min (15 faces) on 16 vCPUs (Intel Xeon), summing to 5.2 min.", "r²SCAN relaxation in a fixed cell, 6 runs (cell with vacuum): from 25 s (48 atoms, 6 k-points, 4 steps) to 55 s (72 atoms, 6 k-points, 4 steps) on 16 vCPUs (AMD EPYC), summing to 4.1 min.", "r²SCAN single point, 8 runs (cell with vacuum): from 16 s (48 atoms, 6 k-points) to 51 s (72 atoms, 8 k-points) on 16 vCPUs (AMD EPYC), summing to 4.9 min.", "r²SCAN single point, 6 runs: from 14 s (8 atoms, 104 k-points) to 48 s (48 atoms, 4 k-points, cell with vacuum) on 4 vCPUs, summing to 2.8 min.", "r²SCAN single point with band energies, 3 runs (72 atoms, cell with vacuum): from 1.8 min to 2.3 min (both of those: 8 k-points, bands at 17 k-points) on 16 vCPUs (AMD EPYC), summing to 5.9 min.", "r²SCAN single point with band energies, 2 runs (8 atoms, bands at 1 k-point): 7 s (36 k-points) and 8 s (48 k-points) on 4 vCPUs (AMD EPYC).", "HSE06 single point with band energies (8 atoms, 36 k-points, bands at 1 k-point): 12 s on 16 vCPUs (AMD EPYC).", "HSE06 single point, 3 runs (48 atoms, cell with vacuum): from 45 s (2 k-points) to 2.0 min (4 k-points) on 16 vCPUs (AMD EPYC), summing to 3.6 min.", "Together these used 6.6 vCPU-hours.", "These runs were for 3 cuts of its faces together."]}}